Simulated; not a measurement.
{"fragment": "CH3CHI", "formula": "C2H4I", "face": "Mo(110)", "about": "Part of a network of reactions for the thermal atomic layer deposition of Mo on itself. The slab was cut from the crystal at rev-vdW-DF2's lattice (a = 3.149 Å), and is 6.7 Å thick, with its lowest 50% of atoms held. In rev-vdW-DF2's tests of this slab with Cl, CO and an adatom, a finer k-mesh than the energies' moved an energy of adsorption by up to 0.03 eV (1.5%), a wider cell (where the site was the same) by 0.02 eV (0.8%), and more held layers by 0.02 eV (0.9%), where the percentages are of those energies' mean size. ", "method": "Plane-wave PAW DFT. rev-vdW-DF2 made the structures and vibrations, from starts that learned potentials proposed, and r²SCAN+rVV10, optB88-vdW and RPBE are single points on those structures. optB88-vdW is close kin to rev-vdW-DF2, so their agreement shows little, and RPBE has no dispersion, so it binds large fragments too weakly. A star marks what is adsorbed. Each fragment is alone in its cell on a clean face, where a film that grows is crowded and rough. Energies are electronic, with no zero-point energy unless they say so. The slab is Mo64, with its lowest 32 atoms held, in a cell of 1.12 nm² by 22.5 Å, with a dipole correction. Its k-mesh is 2×2 shifted for structures and 3×3 for energies, which are extrapolated from a Gaussian smearing of 0.2 eV. Each energy had a search for lower electronic states. rev-vdW-DF2's also tested for a magnet, and the other methods have spin only where it found one. Free molecules and solids were relaxed in rev-vdW-DF2 too, in cells and meshes of their own, and each method has one cutoff for them and the slab. Atoms count as bonded within 1.22 times the sum of their covalent radii plus 0.1 Å, and hollows of different stacking aren't told apart. Wavenumbers are with the slab held still, so by the reduced mass the stretch of a bond to one of its atoms is too low, by up to about half where that atom is much the lighter.", "search": "The learned potential PET-MAD relaxed 112 starts, which were made by docking it at random sites. Another learned potential relaxed 144 more starts. DFT relaxed 2 of the proposed structures.", "known_errors": ["Against 9 binding energies of H, O and small molecules on Ru, Rh and Ir, derived from measurements, the mean absolute error was 0.33 eV (29% of the mean size) in rev-vdW-DF2, 0.49 (43%) in r²SCAN+rVV10, 0.33 (29%) in optB88-vdW and 0.29 (25%) in RPBE. In rev-vdW-DF2, all of them were too strong. RPBE's error is mostly that of NH₃ and two alkanes, which it binds too weakly or not at all. In rev-vdW-DF2, 7 differences between them of over 0.2 eV (0.61 on average) were 25% off, and 100% had the right sign. So rev-vdW-DF2 missed our pass mark (0.2 eV and 25%, with differences under 50% off and 85% right in sign). Trends between faces are barely tested. No measured case had a halogen, a precursor or a large ligand, or was on Mo or a compound.", "A random 75 early fragments were searched again, about three times as hard and from another seed. In rev-vdW-DF2 that found a state over 0.1 eV lower (3% of a mean formation energy) in 6 of them, by at most 0.8 eV. The larger ones among them had had about 50 to 65 starts on PET-MAD, where later ones have 112."], "first_starts_that_became_something_else_on_PET-MAD": {"CH3CH* + I*": 108, "C2H2* + 2 H* + I*": 3, "CHCHI* + 2 H*": 1}, "outcome": "No minimum was found in which it stays whole. In rev-vdW-DF2 the lowest of its starts relaxed to CH3CH* + I*.", "run_times": ["a search for a fragment's poses with the learned potential PET-MAD (71 atoms): 252 s on 16 vCPUs (AMD EPYC).", "relaxations with a learned potential, and not DFT (71 atoms): 26 s on one shared H100.", "rev-vdW-DF2 relaxation of a slab, 3 runs (64 to 71 atoms): 29 to 121 s each on 16 vCPUs (AMD EPYC).", "rev-vdW-DF2 single point on a slab, with a search for lower electronic states, 2 runs (64 atoms): 19 to 242 s each on 16 vCPUs (AMD EPYC).", "r²SCAN+rVV10 single point on a slab, with a search for lower electronic states (64 atoms): 123 s on 16 vCPUs (AMD EPYC).", "optB88-vdW single point on a slab, with a search for lower electronic states (64 atoms): 37 s on 16 vCPUs (AMD EPYC).", "RPBE single point on a slab, with a search for lower electronic states (64 atoms): 32 s on 16 vCPUs (AMD EPYC)."]}